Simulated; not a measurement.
{"formula": "ThB4O8", "space_group": "C2/c", "property": "infrared spectrum", "method": {"name": "r²SCAN, from the harmonic vibrations at Γ and the Born charges", "program": "dft", "known_error": "In our tests of r²SCAN on 200 measured infrared and Raman lines of 41 crystals, half of the frequencies were within 1.6% and nine in ten within 7%, soft ones worst, but no intensity was compared with a measurement."}, "notes": ["By symmetry, the optical modes are 19Ag + 20Bg, seen in Raman spectra alone; and 18Au + 18Bu, seen in infrared spectra alone.", "Only a few kinds of bond are examined in naming a mode's motion, so it may also stretch others.", "The lines are at their harmonic, transverse frequencies. Stability away from Γ wasn't calculated. Intensities are areas, averaged over directions and for a mole of the formula as it's written. A relative one has the largest as 100, and is null where symmetry forbids the line. Brackets give the direction of the field that is absorbed. Only the main shares of the kinetic energy are given.", "The values leave out spin–orbit coupling.", "The remaining notes are on the crystal's structure and ground state.", "The gap in r²SCAN is typically 20 to 30% too narrow, by our tests."], "structure": {"cell": {"a": 16.124, "b": 4.202, "c": 7.317, "beta": 114.66}, "sites": [["Th", "4e", 0, 0.1904, 0.25], ["B", "8f", 0.1413, 0.3104, 0.9924], ["B", "8f", 0.196, 0.1977, 0.7046], ["O", "8f", 0.0523, 0.237, 0.9873], ["O", "8f", 0.133, 0.1973, 0.798], ["O", "8f", 0.1572, 0.3504, 0.5109], ["O", "8f", 0.2161, 0.1444, 0.1676]], "relaxed_in": "r²SCAN", "starting_structure": "a calculated one from the Materials Project"}, "values": {"infrared_active_lines": 36, "strongest_line_cm-1": 914, "its_intensity_km_per_mol": 2674, "total_intensity_km_per_mol": 14120, "highest_polar_longitudinal_frequency_cm-1": 1273, "lines": [{"frequency_cm-1": 82, "symmetry": "Ag", "relative_intensity": null, "raman_active": true, "kinetic_energy": "Th 99%"}, {"frequency_cm-1": 95, "symmetry": "Bg", "relative_intensity": null, "raman_active": true, "kinetic_energy": "Th 91%"}, {"frequency_cm-1": 123, "symmetry": "Au (∥ b)", "relative_intensity": 9, "raman_active": false, "kinetic_energy": "O 46%, Th 40%"}, {"frequency_cm-1": 131, "symmetry": "Bu (⊥ b)", "relative_intensity": 11, "raman_active": false, "kinetic_energy": "O 44%, Th 41%"}, {"frequency_cm-1": 146, "symmetry": "Bg", "relative_intensity": null, "raman_active": true, "kinetic_energy": "Th 80%, O 17%"}, {"frequency_cm-1": 193, "symmetry": "Bg", "relative_intensity": null, "raman_active": true, "kinetic_energy": "O 86%"}, {"frequency_cm-1": 211, "symmetry": "Ag", "relative_intensity": null, "raman_active": true, "kinetic_energy": "O 84%, B 16%"}, {"frequency_cm-1": 211, "symmetry": "Bu (⊥ b)", "relative_intensity": 13, "raman_active": false, "kinetic_energy": "O 52%, Th 39%"}, {"frequency_cm-1": 217, "symmetry": "Au (∥ b)", "relative_intensity": 2, "raman_active": false, "kinetic_energy": "O 95%"}, {"frequency_cm-1": 228, "symmetry": "Bg", "relative_intensity": null, "raman_active": true, "kinetic_energy": "O 73%, Th 16%"}, {"frequency_cm-1": 236, "symmetry": "Ag", "relative_intensity": null, "raman_active": true, "kinetic_energy": "O 80%, B 20%"}, {"frequency_cm-1": 252, "symmetry": "Bu (⊥ b)", "relative_intensity": 4, "raman_active": false, "kinetic_energy": "O 89%"}, {"frequency_cm-1": 301, "symmetry": "Bg", "relative_intensity": null, "raman_active": true, "kinetic_energy": "O 83%"}, {"frequency_cm-1": 330, "symmetry": "Au (∥ b)", "relative_intensity": 4, "raman_active": false, "kinetic_energy": "O 95%"}, {"frequency_cm-1": 334, "symmetry": "Bg", "relative_intensity": null, "raman_active": true, "kinetic_energy": "O 87%"}, {"frequency_cm-1": 338, "symmetry": "Ag", "relative_intensity": null, "raman_active": true, "kinetic_energy": "O 96%"}, {"frequency_cm-1": 351, "symmetry": "Bu (⊥ b)", "relative_intensity": 2, "raman_active": false, "kinetic_energy": "O 98%"}, {"frequency_cm-1": 367, "symmetry": "Ag", "relative_intensity": null, "raman_active": true, "kinetic_energy": "O 86%"}, {"frequency_cm-1": 377, "symmetry": "Au (∥ b)", "relative_intensity": 0, "raman_active": false, "kinetic_energy": "O 85%"}, {"frequency_cm-1": 400, "symmetry": "Ag", "relative_intensity": null, "raman_active": true, "kinetic_energy": "O 91%"}, {"frequency_cm-1": 405, "symmetry": "Au (∥ b)", "relative_intensity": 0, "raman_active": false, "kinetic_energy": "O 90%"}, {"frequency_cm-1": 405, "symmetry": "Bu (⊥ b)", "relative_intensity": 8, "raman_active": false, "kinetic_energy": "O 94%"}, {"frequency_cm-1": 410, "symmetry": "Bu (⊥ b)", "relative_intensity": 4, "raman_active": false, "kinetic_energy": "O 93%"}, {"frequency_cm-1": 416, "symmetry": "Bg", "relative_intensity": null, "raman_active": true, "kinetic_energy": "O 88%"}, {"frequency_cm-1": 426, "symmetry": "Ag", "relative_intensity": null, "raman_active": true, "kinetic_energy": "O 85%"}, {"frequency_cm-1": 470, "symmetry": "Au (∥ b)", "relative_intensity": 2, "raman_active": false, "kinetic_energy": "O 93%"}, {"frequency_cm-1": 473, "symmetry": "Bg", "relative_intensity": null, "raman_active": true, "kinetic_energy": "O 76%, B 24%"}, {"frequency_cm-1": 486, "symmetry": "Bu (⊥ b)", "relative_intensity": 0, "raman_active": false, "kinetic_energy": "O 93%"}, {"frequency_cm-1": 524, "symmetry": "Ag", "relative_intensity": null, "raman_active": true, "kinetic_energy": "O 89%"}, {"frequency_cm-1": 528, "symmetry": "Au (∥ b)", "relative_intensity": 6, "raman_active": false, "kinetic_energy": "O 79%, B 21%"}, {"frequency_cm-1": 537, "symmetry": "Bg", "relative_intensity": null, "raman_active": true, "kinetic_energy": "O 95%"}, {"frequency_cm-1": 549, "symmetry": "Ag", "relative_intensity": null, "raman_active": true, "kinetic_energy": "O 81%, B 19%"}, {"frequency_cm-1": 550, "symmetry": "Au (∥ b)", "relative_intensity": 4, "raman_active": false, "kinetic_energy": "O 79%, B 21%"}, {"frequency_cm-1": 569, "symmetry": "Bg", "relative_intensity": null, "raman_active": true, "kinetic_energy": "O 75%, B 25%"}, {"frequency_cm-1": 579, "symmetry": "Bg", "relative_intensity": null, "raman_active": true, "kinetic_energy": "O 82%, B 18%"}, {"frequency_cm-1": 613, "symmetry": "Au (∥ b)", "relative_intensity": 4, "raman_active": false, "kinetic_energy": "O 85%, B 15%"}, {"frequency_cm-1": 641, "symmetry": "Bu (⊥ b)", "relative_intensity": 1, "raman_active": false, "kinetic_energy": "O 85%"}, {"frequency_cm-1": 655, "symmetry": "Ag", "relative_intensity": null, "raman_active": true, "kinetic_energy": "O 70%, B 30%"}, {"frequency_cm-1": 664, "symmetry": "Bu (⊥ b)", "relative_intensity": 0, "raman_active": false, "kinetic_energy": "O 64%, B 36%"}, {"frequency_cm-1": 693, "symmetry": "Ag", "relative_intensity": null, "raman_active": true, "kinetic_energy": "O 76%, B 24%"}, {"frequency_cm-1": 699, "symmetry": "Bu (⊥ b)", "relative_intensity": 31, "raman_active": false, "kinetic_energy": "O 54%, B 46%"}, {"frequency_cm-1": 722, "symmetry": "Bg", "relative_intensity": null, "raman_active": true, "kinetic_energy": "B 55%, O 45%"}, {"frequency_cm-1": 740, "symmetry": "Au (∥ b)", "relative_intensity": 2, "raman_active": false, "kinetic_energy": "O 68%, B 32%"}, {"frequency_cm-1": 745, "symmetry": "Ag", "relative_intensity": null, "raman_active": true, "kinetic_energy": "B 67%, O 33%"}, {"frequency_cm-1": 745, "symmetry": "Au (∥ b)", "relative_intensity": 0, "raman_active": false, "kinetic_energy": "B 62%, O 38%"}, {"frequency_cm-1": 782, "symmetry": "Bu (⊥ b)", "relative_intensity": 34, "raman_active": false, "kinetic_energy": "O 58%, B 42%"}, {"frequency_cm-1": 806, "symmetry": "Ag", "relative_intensity": null, "raman_active": true, "kinetic_energy": "O 53%, B 47%", "motion": "stretches B–O"}, {"frequency_cm-1": 822, "symmetry": "Bu (⊥ b)", "relative_intensity": 0, "raman_active": false, "kinetic_energy": "O 92%", "motion": "stretches B–O"}, {"frequency_cm-1": 824, "symmetry": "Bg", "relative_intensity": null, "raman_active": true, "kinetic_energy": "O 84%, B 16%"}, {"frequency_cm-1": 829, "symmetry": "Au (∥ b)", "relative_intensity": 60, "raman_active": false, "kinetic_energy": "B 54%, O 46%", "motion": "stretches B–O"}, {"frequency_cm-1": 831, "symmetry": "Bg", "relative_intensity": null, "raman_active": true, "kinetic_energy": "O 64%, B 36%", "motion": "stretches B–O"}, {"frequency_cm-1": 845, "symmetry": "Au (∥ b)", "relative_intensity": 0, "raman_active": false, "kinetic_energy": "O 79%, B 20%", "motion": "stretches B–O"}, {"frequency_cm-1": 874, "symmetry": "Ag", "relative_intensity": null, "raman_active": true, "kinetic_energy": "O 81%, B 19%", "motion": "stretches B–O"}, {"frequency_cm-1": 900, "symmetry": "Bg", "relative_intensity": null, "raman_active": true, "kinetic_energy": "O 61%, B 39%", "motion": "stretches B–O"}, {"frequency_cm-1": 913, "symmetry": "Au (∥ b)", "relative_intensity": 0, "raman_active": false, "kinetic_energy": "O 63%, B 37%", "motion": "stretches B–O"}, {"frequency_cm-1": 914, "symmetry": "Bu (⊥ b)", "relative_intensity": 100, "raman_active": false, "kinetic_energy": "B 69%, O 30%", "motion": "stretches B–O"}, {"frequency_cm-1": 956, "symmetry": "Bg", "relative_intensity": null, "raman_active": true, "kinetic_energy": "O 51%, B 49%", "motion": "stretches B–O"}, {"frequency_cm-1": 966, "symmetry": "Bu (⊥ b)", "relative_intensity": 14, "raman_active": false, "kinetic_energy": "B 88%", "motion": "stretches B–O"}, {"frequency_cm-1": 968, "symmetry": "Ag", "relative_intensity": null, "raman_active": true, "kinetic_energy": "B 79%, O 21%", "motion": "stretches B–O"}, {"frequency_cm-1": 976, "symmetry": "Au (∥ b)", "relative_intensity": 16, "raman_active": false, "kinetic_energy": "B 75%, O 25%", "motion": "stretches B–O"}, {"frequency_cm-1": 984, "symmetry": "Ag", "relative_intensity": null, "raman_active": true, "kinetic_energy": "O 60%, B 40%", "motion": "stretches B–O"}, {"frequency_cm-1": 1001, "symmetry": "Bg", "relative_intensity": null, "raman_active": true, "kinetic_energy": "B 66%, O 34%", "motion": "stretches B–O"}, {"frequency_cm-1": 1003, "symmetry": "Bu (⊥ b)", "relative_intensity": 59, "raman_active": false, "kinetic_energy": "B 52%, O 48%", "motion": "stretches B–O"}, {"frequency_cm-1": 1011, "symmetry": "Ag", "relative_intensity": null, "raman_active": true, "kinetic_energy": "O 53%, B 47%", "motion": "stretches B–O"}, {"frequency_cm-1": 1033, "symmetry": "Ag", "relative_intensity": null, "raman_active": true, "kinetic_energy": "B 76%, O 24%", "motion": "stretches B–O"}, {"frequency_cm-1": 1036, "symmetry": "Au (∥ b)", "relative_intensity": 34, "raman_active": false, "kinetic_energy": "B 86%", "motion": "stretches B–O"}, {"frequency_cm-1": 1039, "symmetry": "Bu (⊥ b)", "relative_intensity": 17, "raman_active": false, "kinetic_energy": "O 82%, B 18%", "motion": "stretches B–O"}, {"frequency_cm-1": 1063, "symmetry": "Bg", "relative_intensity": null, "raman_active": true, "kinetic_energy": "B 88%", "motion": "stretches B–O"}, {"frequency_cm-1": 1076, "symmetry": "Bu (⊥ b)", "relative_intensity": 13, "raman_active": false, "kinetic_energy": "B 88%", "motion": "stretches B–O"}, {"frequency_cm-1": 1114, "symmetry": "Bu (⊥ b)", "relative_intensity": 54, "raman_active": false, "kinetic_energy": "B 64%, O 36%", "motion": "stretches B–O"}, {"frequency_cm-1": 1118, "symmetry": "Bg", "relative_intensity": null, "raman_active": true, "kinetic_energy": "B 56%, O 44%", "motion": "stretches B–O"}, {"frequency_cm-1": 1130, "symmetry": "Au (∥ b)", "relative_intensity": 4, "raman_active": false, "kinetic_energy": "B 56%, O 44%", "motion": "stretches B–O"}, {"frequency_cm-1": 1181, "symmetry": "Ag", "relative_intensity": null, "raman_active": true, "kinetic_energy": "B 65%, O 35%", "motion": "stretches B–O"}, {"frequency_cm-1": 1189, "symmetry": "Au (∥ b)", "relative_intensity": 11, "raman_active": false, "kinetic_energy": "B 55%, O 45%", "motion": "stretches B–O"}, {"frequency_cm-1": 1192, "symmetry": "Bg", "relative_intensity": null, "raman_active": true, "kinetic_energy": "B 64%, O 36%", "motion": "stretches B–O"}]}, "ground_state": {"method": "r²SCAN", "program": "dft", "energy_above_hull_meV_per_atom": 0, "magnetic_order": "none"}, "notes_on_the_results": {"notes": ["The Born charges, as means over directions and each element's atoms, are 5.49 for Th, 2.60 for B and −1.99 for O. A line's dipole needn't follow from the mean Born charges, since their principal values run from −2.83 to −0.99 for O."]}, "run_times": {"this_property": ["r²SCAN DFPT Γ-point phonons, permittivity and Born charges with their ground state (26 atoms, 48 k-points, further k-points of its own for the field's response): 41 s on 16 vCPUs (AMD EPYC)."]}}